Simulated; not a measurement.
{"formula": "BiTaF8", "space_group": "P2_1/m", "property": "Seebeck coefficient against doping and temperature", "of": {"carriers": "electrons"}, "method": {"name": "Boltzmann equation at a constant relaxation time, on HSE06's bands with spin–orbit coupling, as our own script fitted them to its levels and r²SCAN's", "program": "The DFT code and BoltzTraP2 26.3.1", "known_error": "In our only tests with gaps over 1 eV in r²SCAN, on three oxides and TiCoSb, whose gaps reach 2.2 eV, it fell short of all 14 measured coefficients, typically by a third."}, "notes": ["BoltzTraP2 interpolated the bands from 163 k-points that symmetry leaves distinct, and misses further points near the edges by about 2 meV.", "Each mass is that of one parabolic band with as many electrons and the same conductivity or Seebeck coefficient.", "The values without an axis are for grains of all orientations side by side. In so low a symmetry the axes are the conductivity's principal ones, which are found anew at each doping and temperature.", "While one sign of carrier conducts, the coefficient depends on how the relaxation time changes with energy, and not on its length. The second set of values has scattering in proportion to the density of states, which in doped crystals missed measurements by more, nearly always falling short, and sometimes had the wrong sign.", "The highest power factor is sought among the dopings of 10¹⁷ to 10²¹ per cm³ that give the coefficient the carriers' own sign, and leave the Fermi level within 0.5 eV of the gap.", "Doping only moves the Fermi level in the static crystal's bands, which is crude at 10²¹ per cm³. Phonon drag and polarons are left out, and whether the crystal can be so doped or so heated isn't calculated.", "The remaining notes are on the crystal's structure and ground state.", "Without spin–orbit coupling, the gap in r²SCAN+rVV10 of a compound of Pb, Bi or Po can be far wider than the real one, as it is in PbTe and Bi₂Te₃.", "With spin–orbit coupling a gap in r²SCAN+rVV10 is usually too narrow, so it needn't be nearer the real one than the gap without."], "values": {"net_doping_per_cm3": [1e+18, 1e+19, 1e+20, 1e+21], "seebeck_coefficient_microvolt_per_K": {"300 K": [-650, -452, -258, -88], "600 K": [-724, -526, -328, -137], "900 K": [-760, -562, -364, -167]}, "seebeck_coefficient_with_scattering_by_density_of_states_microvolt_per_K": {"300 K": [-591, -393, -201, -48], "600 K": [-680, -481, -285, -103], "900 K": [-726, -528, -330, -139]}, "seebeck_coefficient_by_axis_microvolt_per_K": {"best conducting": {"300 K": [-648, -450, -256, -88], "600 K": [-724, -525, -328, -136], "900 K": [-759, -561, -363, -166]}, "second": {"300 K": [-660, -462, -268, -95], "600 K": [-729, -531, -333, -137], "900 K": [-756, -558, -360, -159]}, "third": {"300 K": [-641, -443, -247, -74], "600 K": [-719, -521, -323, -138], "900 K": [-768, -570, -372, -182]}}, "conductivity_over_relaxation_time_1e18_per_ohm_m_s": {"300 K": [0.01, 0.1, 0.98, 7.6], "600 K": [0.0072, 0.071, 0.7, 5.8], "900 K": [0.0053, 0.053, 0.53, 4.6]}, "conductivity_over_relaxation_time_by_axis_1e18_per_ohm_m_s": {"best conducting": {"300 K": [0.012, 0.12, 1.2, 9.0], "600 K": [0.0085, 0.085, 0.83, 6.9], "900 K": [0.0063, 0.063, 0.62, 5.4]}, "second": {"300 K": [0.01, 0.1, 1.0, 8.6], "600 K": [0.0078, 0.078, 0.77, 6.6], "900 K": [0.0059, 0.059, 0.58, 5.0]}, "third": {"300 K": [0.0079, 0.079, 0.76, 5.1], "600 K": [0.0051, 0.051, 0.5, 4.0], "900 K": [0.0039, 0.039, 0.38, 3.3]}}, "fermi_level_above_the_conduction_band_bottom_eV": {"300 K": [-0.13, -0.08, -0.01, 0.08], "600 K": [-0.33, -0.21, -0.09, 0.05], "900 K": [-0.55, -0.37, -0.19, 0.01]}, "conductivity_mass_in_electron_masses": {"300 K": [2.8, 2.8, 2.9, 3.7], "600 K": [3.9, 3.9, 4.0, 4.8], "900 K": [5.3, 5.3, 5.4, 6.2]}, "seebeck_mass_in_electron_masses": {"300 K": [3.4, 3.4, 3.4, 3.1], "600 K": [3.0, 3.0, 3.0, 2.7], "900 K": [2.6, 2.6, 2.6, 2.4]}, "highest_power_factor_over_relaxation_time_1e10_W_per_m_K2_s": {"300 K": 8.1, "600 K": 12, "900 K": 13}, "doping_at_that_power_factor_per_cm3": {"300 K": 3e+20, "600 K": 5e+20, "900 K": 7e+20}, "seebeck_coefficient_at_that_power_factor_microvolt_per_K": {"300 K": -167, "600 K": -186, "900 K": -193}, "gap_of_these_bands_eV": 5.73}, "structure": {"cell": {"a": 6.305, "b": 6.737, "c": 7.089, "beta": 104.58}, "sites": [["Bi", "2e", 0.0712, 0.25, 0.4247], ["Ta", "2e", 0.6896, 0.25, 0.8152], ["F", "2e", 0.4525, 0.25, 0.9244], ["F", "2e", 0.5016, 0.25, 0.5605], ["F", "2e", 0.8842, 0.25, 0.0727], ["F", "2e", 0.9575, 0.25, 0.7157], ["F", "4f", 0.196, 0.5338, 0.6097], ["F", "4f", 0.2777, 0.029, 0.2019]], "relaxed_in": "r²SCAN+rVV10", "starting_structure": "a guess, made by putting other elements into another crystal's structure, and relaxing or resizing it with learned potentials"}, "ground_state": {"method": "r²SCAN+rVV10", "program": "dft", "energy_above_hull_meV_per_atom": 10, "magnetic_order": "none"}, "notes_on_the_results": {"notes": ["The bands are r²SCAN's, corrected by a fit to HSE06's own levels at 38 k-points. Near the edges the fit misses a point that is left out of it by about 3 meV, on average.", "The bands have a gap of 5.73 eV, against a gap of 4.78 eV in r²SCAN with spin–orbit coupling.", "Within 0.3 eV of their bottom, the conduction bands have minima at a point near k = (0.33, 0, −0.13) (2 valleys), at Γ (one valley, 0.26 eV higher) and at the zone-boundary point k = (0.5, 0, 0) (one valley, 0.28 eV higher). Here k is in the reciprocal axes of the conventional cell. Valleys with a barrier of under 15 meV between them count as one."]}, "run_times": {"this_property": ["r²SCAN single point (20 atoms, 36 k-points): 11 s on 4 vCPUs (AMD EPYC).", "r²SCAN single point (20 atoms, 126 k-points): 10 s on 16 vCPUs (AMD EPYC).", "r²SCAN single point with band energies (20 atoms, 36 k-points, bands at 100 k-points): 10 s on 16 vCPUs (AMD EPYC).", "r²SCAN single point with band energies, 2 runs (20 atoms, 36 k-points): 15 s (bands at 11 k-points) and 16 s (bands at 22 k-points) on 4 vCPUs (AMD EPYC).", "r²SCAN+SOC single point with band energies, 5 runs (20 atoms, 36 k-points): from 7 s (bands at 9 k-points) to 74 s (bands at 84 k-points) on 16 vCPUs, summing to 2.8 min.", "Gaussian-process model of a hybrid's correction to the bands, 3 runs: 2 s each on 4 vCPUs (AMD EPYC), summing to 6 s.", "HSE06+SOC single point with band energies, 3 runs (20 atoms, 18 k-points, light settings): from 1.8 min (bands at 9 k-points) to 1.9 min (bands at 12 k-points) on 32 vCPUs (Intel Xeon), summing to 5.5 min.", "BoltzTraP2, band interpolation and Boltzmann transport (20 atoms, 10 bands, 163 irreducible k-points): 5 s on 4 vCPUs (AMD EPYC).", "BoltzTraP2, band interpolation and search for valleys (20 atoms, 10 bands, 163 irreducible k-points): 2 s on 4 vCPUs (AMD EPYC).", "Together these used 3.8 vCPU-hours."]}}